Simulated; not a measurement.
{"formula": "Ca2ZnAsP", "space_group": "Cmc2_1", "property": "vacancy", "of": {"defect": "Zn vacancy", "charge": 0}, "method": {"name": "r²SCAN supercell, relaxed in a fixed cell", "program": "dft", "known_error": "In 25 pure metals the vacancy's energy was 0.3 eV from the measured one on average and up to 1.1 eV off, and five vacancies other than O's in compounds with a gap were 0.2 to 1.1 eV too low; no alloy or metallic compound was checked, and of magnetic compounds only two oxides, whose O vacancies were 0.3 and 0.9 eV too high."}, "notes": ["It is in a supercell of 60 atoms that repeats every 12.2 Å.", "In the compound the chemical potential of Zn is at most its element's, and wherever it is lower, the vacancy costs less by as much.", "This functional tends to spread holes that may really be localised, with a distortion and a deep level, and no starting structure was made to localise a single one.", "Only the neutral defect was calculated, though in a crystal with a gap a charged one may cost less.", "The remaining notes are on the crystal's structure and ground state.", "The gap in r²SCAN is typically 20 to 30% too narrow, by our tests."], "caution": "Some of these results are doubtful; see the notes after them.", "structure": {"cell": {"a": 4.108, "b": 15.558, "c": 7.16}, "sites": [["Ca", "4a", 0, 0.0335, 0], ["Ca", "4a", 0, 0.2079, 0.3452], ["Zn", "4a", 0, 0.4044, 0.1561], ["As", "4a", 0, 0.4347, 0.7932], ["P", "4a", 0, 0.169, 0.7381]], "relaxed_in": "r²SCAN", "starting_structure": "a calculated one from the Open Quantum Materials Database"}, "values": {"formation_energy_with_its_atom_put_in_its_element_eV": 2.16, "the_same_with_no_atom_moved_eV": 2.69, "element_as": "hcp Zn (space group P6_3/mmc)", "change_of_net_moment_muB": 0.0}, "ground_state": {"method": "r²SCAN", "program": "dft", "energy_above_hull_meV_per_atom": 0, "magnetic_order": "none"}, "notes_on_the_results": {"notes": ["Relaxing moves the nearest atoms: 2 P by 0.08 Å outwards; 2 As by 0.15 Å outwards.", "The crystal's gap in r²SCAN is 1.20 eV, and the vacancy leaves 2.0 holes in the valence band or near it. Electrons or holes crowd the band of so small a cell, and an estimate of that, 0.30 eV, has been taken off the energy. Even so, the vacancy's energy can lie 0.5 eV from a lone one's.", "A learned potential (PET-OMat) gave DFT its first guess, and found no other low minimum by pushing the atoms around this vacancy. From the undistorted crystal, DFT reached the same energy. Four further starting structures for DFT had a new bond between two of the vacancy's anions. Those gave no clearly lower form."]}, "run_times": {"this_property": ["The learned potential PET-OMat, relaxations of a supercell with a vacancy (59 atoms, 1 defect position): 53 s on 16 vCPUs (AMD EPYC).", "r²SCAN relaxation in a fixed cell, 7 runs (4 k-points): from 16 s (60 atoms, 4 steps) to 75 s (59 atoms, 9 steps) on 16 vCPUs, summing to 5.2 min.", "r²SCAN single point, 13 runs (59 atoms): from 27 s to 43 s (both of those: 4 k-points, spin-polarised) on 16 vCPUs (Intel Xeon), summing to 7.3 min.", "r²SCAN single point, 3 runs: from 14 s (10 atoms, 24 k-points) to 59 s (59 atoms, 4 k-points) on 4 vCPUs (Intel Xeon), summing to 98 s.", "Together these used 3.7 vCPU-hours.", "Its runs, timed or not, include those on the perfect crystal, but not any shared ones behind its element's energy."]}}